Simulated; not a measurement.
{"material": "amorphous SiO₂/largely crystalline HfO₂ with an oxide layer of 75% Ba and 25% Po", "family": "dipole layers between amorphous silica and largely crystalline hafnia", "design": {"dopant": "Ba", "codopant": "Po", "share": 25}, "added_cations_1e14_per_cm2": {"Ba": 5.44, "Po": 1.81}, "method": "Learned potentials made this structure. NEP89 quenched the two films, and PET-MAD relaxed them, and then, with every mass set to 25 u, melted the middle of the stack at 5000 K, held it at 3200 K for 4.5 ps, cooled it to 1400 K in 9 ps and then to 100 K, and relaxed it. r²SCAN at 500 eV (PAW, Γ point, dipole correction) then relaxed it for up to 12 steps, towards 0.12 eV/Å. Atoms tagged 0 stayed where the potentials put them, and those tagged 2 moved as one body. The undoped stacks' and crystalline oxides' values were calculated beforehand in the DFT code, with the same PAW files. A threshold shift is the vacuum step of a blank, which is the same stack with a layer of HfO₂, less this stack's.", "check_against_measurements": "This method missed its check: for six elements, differences between mean shifts were 0.32 V off, where 0.25 was allowed and predicting no change gives 0.44. That supports a large change's direction, and not its size. The other quantities are unchecked. No measured shift was compared for Ba. No measured shift was compared for Po.", "limits": "There is no silicon channel, gate metal or fixed charge, and the layer was put at the interface by hand. The potentials have no explicit long-range electrostatics. PET-MAD's energies favour large dipoles more than r²SCAN's do, so it probably exaggerates differences between layers. The slab's free faces can set its gap. The melt's height is fixed by an assumed volume for each oxide, which the added thickness mostly repeats.", "note": "This is one small glass. Its step scatters from glass to glass by 0.6 to 1.2 V, depending on the layer, so only the mean of many is a prediction. A state's shares are as the DFT code divides it among the atoms, and another division would give other shares.", "zero_of_the_shifts": "The blank only adds HfO₂ to HfO₂, which should shift nothing, yet its vacuum step lies 0.26 ± 0.05 V from that of the stack with no layer, for an unknown cause. So the zero of these shifts is unsure by about that much, and those from the blank were mostly more negative than the measured ones.", "threshold_shift_of_all_cells_V": {"mean": -1.208, "standard_error": 0.083, "cells": 128, "mean_from_the_stack_with_no_layer": -0.944}, "r2SCAN": {"vacuum_step_hafnia_less_silica_eV": -1.651, "slab_gap_eV": 3.254, "highest_filled_state_shares": {"Si": 0.04, "O": 0.95, "Hf": 0.0, "Ba": 0.01, "Po": 0.0}, "lowest_empty_state_shares": {"Si": 0.0, "O": 0.5, "Hf": 0.04, "Ba": 0.02, "Po": 0.44}, "threshold_shift_V": -0.37, "largest_force_left_eV_per_angstrom": 0.073, "dopants": {"Ba": {"effective_coordination_number": 5.47, "oxygen_bond_angstrom": 2.707, "share_of_its_oxygens_on_Si": 0.44, "share_of_its_oxygens_on_Hf": 0.56}, "Po": {"effective_coordination_number": 4.45, "oxygen_bond_angstrom": 2.166, "share_of_its_oxygens_on_Si": 0.11, "share_of_its_oxygens_on_Hf": 0.67}}, "Si_O_Si_bridges": 43, "oxygens_on_one_Si": 10, "O_O_bonds": 0}, "structure_from_the_learned_potentials": {"cell_angstrom": [10.5, 10.5, 30.0], "elements": "Si O O Si O O Si O O O O O O O O O O O Si Si O Si O O O O Si Si O O Si O O Si Si O Si O Si Si O O O O Si Si O O O O O O O Si Si O O O Si Si Si O O Si O O O Si O O O Si O Hf Hf O Hf O O O Hf O O Hf O O O O O O Hf Hf Hf O O O O Hf O Hf Hf O O Hf Hf O O Hf O Hf Hf O Hf O Hf O Hf O O O O O Hf O O Hf O O O Hf O O O O O O O O O O O Hf O Hf Ba Ba O Ba O Po Po O O O Ba O O Ba O O Ba O", "tags": "110110010111001001101111011001000100010100000111100100100011011010001010111222122112212221121211222211121221122221121111221122121121211221221112111111111111111111", "positions_angstrom": [[3.993, 9.462, 11.581], [3.48, 6.696, 9.959], [6.627, 9.704, 5.563], [9.007, 4.639, 11.235], [7.549, 8.472, 12.836], [6.718, 4.893, 7.757], [4.509, 2.993, 8.47], [5.868, 2.959, 9.412], [7.6, 8.615, 7.855], [8.269, 4.12, 12.725], [8.256, 6.454, 14.424], [7.999, 10.128, 10.085], [5.556, 5.339, 5.42], [1.045, 4.351, 6.08], [4.33, 9.817, 10.015], [8.348, 3.036, 8.42], [1.243, 9.675, 5.694], [7.678, 4.647, 10.294], [2.327, 7.137, 11.071], [0.204, 8.68, 6.47], [4.978, 8.3, 12.221], [9.358, 0.322, 10.803], [0.761, 3.7, 14.759], [1.019, 7.271, 10.138], [4.457, 6.346, 7.539], [8.953, 0.91, 12.234], [5.25, 2.396, 15.356], [7.862, 9.688, 6.64], [9.864, 2.401, 6.383], [9.109, 6.153, 11.868], [4.021, 10.445, 8.58], [7.293, 3.114, 5.972], [2.915, 6.08, 5.446], [0.574, 2.645, 9.962], [3.371, 5.82, 8.602], [4.822, 3.277, 6.89], [7.117, 3.914, 9.0], [10.498, 9.644, 10.69], [1.555, 5.878, 6.336], [6.424, 7.714, 11.918], [3.652, 4.265, 9.019], [3.831, 10.454, 5.459], [1.917, 5.953, 7.917], [3.85, 1.557, 8.669], [6.113, 4.17, 6.418], [8.005, 5.729, 13.002], [6.663, 7.854, 10.335], [2.268, 6.128, 12.272], [4.164, 0.278, 12.44], [1.891, 1.73, 6.312], [5.171, 9.845, 7.598], [10.268, 3.946, 10.648], [8.015, 0.734, 7.128], [0.844, 2.901, 6.817], [8.042, 8.152, 14.368], [9.223, 9.119, 5.962], [2.683, 10.059, 7.744], [0.941, 3.118, 8.43], [0.054, 8.418, 9.616], [7.794, 8.62, 9.457], [2.395, 0.167, 6.257], [5.114, 3.635, 16.486], [6.831, 8.398, 15.404], [8.362, 2.306, 6.949], [1.748, 2.276, 10.941], [4.749, 7.971, 5.54], [0.517, 7.113, 6.079], [4.431, 6.442, 5.925], [9.103, 7.716, 9.636], [0.293, 8.938, 8.077], [9.941, 1.476, 9.818], [5.069, 9.499, 5.999], [4.544, 2.162, 18.782], [5.822, 2.177, 20.28], [5.835, 9.644, 16.627], [3.715, 9.15, 22.761], [4.832, 7.402, 23.05], [6.197, 0.399, 24.522], [2.144, 3.793, 20.281], [3.713, 5.655, 22.761], [4.83, 0.4, 23.047], [4.831, 6.122, 18.521], [7.257, 7.086, 19.876], [7.496, 9.144, 24.15], [3.715, 2.152, 22.759], [0.13, 7.457, 20.832], [8.965, 5.648, 22.762], [6.241, 2.144, 22.564], [8.64, 0.394, 24.572], [10.286, 0.387, 20.955], [9.112, 7.613, 19.322], [2.247, 9.149, 24.154], [0.905, 5.432, 20.397], [3.391, 3.902, 24.574], [2.922, 5.516, 16.398], [8.14, 9.386, 20.097], [8.64, 3.893, 24.571], [4.83, 3.903, 23.047], [8.645, 7.396, 24.578], [7.492, 2.144, 24.148], [10.236, 9.141, 16.55], [5.284, 0.349, 20.924], [8.934, 7.587, 17.394], [2.244, 2.151, 24.15], [2.96, 7.33, 17.706], [0.948, 3.901, 24.523], [8.967, 9.144, 22.761], [1.295, 9.339, 20.428], [5.038, 0.893, 16.063], [10.084, 7.396, 23.053], [10.08, 3.896, 23.048], [0.996, 9.139, 22.57], [7.495, 5.645, 24.15], [10.489, 9.334, 18.814], [6.17, 9.023, 20.396], [3.396, 7.403, 24.58], [9.027, 0.407, 19.096], [7.034, 4.388, 19.275], [5.882, 9.604, 18.542], [0.678, 0.252, 15.952], [6.243, 9.142, 22.566], [6.203, 7.396, 24.524], [1.086, 2.132, 20.488], [10.118, 3.784, 20.917], [6.198, 3.899, 24.522], [2.244, 5.651, 24.153], [1.384, 8.003, 16.729], [0.991, 2.144, 22.566], [5.02, 3.934, 20.938], [8.902, 3.679, 19.113], [6.242, 5.646, 22.565], [1.928, 3.118, 17.303], [0.993, 5.645, 22.568], [9.686, 5.599, 19.267], [8.585, 0.002, 17.208], [3.391, 0.402, 24.572], [8.964, 2.143, 22.758], [4.229, 8.581, 16.631], [0.953, 7.395, 24.529], [0.949, 0.401, 24.523], [2.673, 8.542, 19.277], [5.802, 5.735, 20.26], [4.951, 7.481, 20.964], [10.081, 0.395, 23.048], [9.228, 1.828, 15.142], [7.086, 5.731, 16.866], [6.732, 2.4, 14.727], [6.385, 1.68, 12.216], [7.711, 1.891, 19.62], [3.705, 4.02, 18.089], [0.82, 4.684, 16.465], [10.285, 2.051, 18.913], [2.578, 8.692, 11.591], [6.478, 6.166, 12.531], [2.71, 0.411, 17.488], [2.245, 0.59, 20.1], [1.923, 5.915, 18.8], [3.747, 5.274, 13.856], [9.158, 3.875, 17.149], [4.149, 2.691, 14.207], [2.006, 1.438, 13.209], [9.382, 8.897, 14.731]]}, "structure_after_r2SCAN": {"cell_angstrom": [10.5, 10.5, 30.0], "elements": "Si O O Si O O Si O O O O O O O O O O O Si Si O Si O O O O Si Si O O Si O O Si Si O Si O Si Si O O O O Si Si O O O O O O O Si Si O O O Si Si Si O O Si O O O Si O O O Si O Hf Hf O Hf O O O Hf O O Hf O O O O O O Hf Hf Hf O O O O Hf O Hf Hf O O Hf Hf O O Hf O Hf Hf O Hf O Hf O Hf O O O O O Hf O O Hf O O O Hf O O O O O O O O O O O Hf O Hf Ba Ba O Ba O Po Po O O O Ba O O Ba O O Ba O", "tags": "110110010111001001101111011001000100010100000111100100100011011010001010111222122112212221121211222211121221122221121111221122121121211221221112111111111111111111", "positions_angstrom": [[3.998, 9.432, 11.574], [3.471, 6.693, 9.96], [6.627, 9.704, 5.563], [9.061, 4.626, 11.214], [7.573, 8.519, 12.686], [6.718, 4.893, 7.757], [4.509, 2.993, 8.47], [5.865, 2.967, 9.414], [7.6, 8.615, 7.855], [8.37, 4.168, 12.738], [8.356, 6.585, 14.323], [7.967, 10.126, 10.074], [5.556, 5.339, 5.42], [1.045, 4.351, 6.08], [4.334, 9.816, 10.015], [8.348, 3.036, 8.42], [1.243, 9.675, 5.694], [7.702, 4.599, 10.312], [2.303, 7.141, 11.054], [0.204, 8.68, 6.47], [4.96, 8.228, 12.193], [9.327, 0.331, 10.774], [0.836, 3.899, 14.556], [1.008, 7.283, 10.114], [4.457, 6.346, 7.539], [8.907, 0.972, 12.178], [5.32, 2.608, 15.182], [7.862, 9.688, 6.64], [9.864, 2.401, 6.383], [9.17, 6.166, 11.776], [4.021, 10.445, 8.58], [7.293, 3.114, 5.972], [2.915, 6.08, 5.446], [0.576, 2.592, 9.938], [3.371, 5.82, 8.602], [4.822, 3.277, 6.89], [7.117, 3.914, 9.0], [10.464, 9.648, 10.689], [1.555, 5.878, 6.336], [6.424, 7.705, 11.855], [3.652, 4.265, 9.019], [3.831, 10.454, 5.459], [1.917, 5.953, 7.917], [3.85, 1.557, 8.669], [6.113, 4.17, 6.418], [8.098, 5.785, 12.944], [6.623, 7.831, 10.27], [2.212, 6.133, 12.25], [4.216, 0.224, 12.458], [1.891, 1.73, 6.312], [5.171, 9.845, 7.598], [10.313, 3.902, 10.65], [8.015, 0.734, 7.128], [0.844, 2.901, 6.817], [8.117, 8.274, 14.212], [9.223, 9.119, 5.962], [2.683, 10.059, 7.744], [0.941, 3.118, 8.43], [0.036, 8.426, 9.613], [7.778, 8.62, 9.446], [2.395, 0.167, 6.257], [5.11, 3.881, 16.243], [6.914, 8.562, 15.241], [8.362, 2.306, 6.949], [1.751, 2.15, 10.88], [4.749, 7.971, 5.54], [0.517, 7.113, 6.079], [4.431, 6.442, 5.925], [9.088, 7.723, 9.635], [0.293, 8.938, 8.077], [9.914, 1.457, 9.762], [5.069, 9.499, 5.999], [4.608, 2.44, 18.559], [5.891, 2.422, 20.025], [5.932, 9.88, 16.407], [3.81, 9.395, 22.525], [4.928, 7.647, 22.814], [6.293, 0.644, 24.286], [2.209, 4.015, 20.02], [3.809, 5.9, 22.525], [4.925, 0.646, 22.811], [4.888, 6.273, 18.309], [7.32, 7.319, 19.573], [7.591, 9.389, 23.914], [3.81, 2.398, 22.523], [0.204, 7.701, 20.594], [9.061, 5.893, 22.526], [6.337, 2.39, 22.328], [8.735, 0.64, 24.336], [10.352, 0.626, 20.715], [9.187, 7.838, 19.066], [2.342, 9.394, 23.918], [0.978, 5.678, 20.167], [3.486, 4.148, 24.338], [2.966, 5.762, 16.208], [8.23, 9.608, 19.87], [8.735, 4.138, 24.335], [4.925, 4.148, 22.811], [8.74, 7.642, 24.342], [7.588, 2.389, 23.912], [10.307, 9.372, 16.302], [5.376, 0.595, 20.69], [9.015, 7.803, 17.154], [2.34, 2.396, 23.913], [3.021, 7.57, 17.452], [1.044, 4.146, 24.287], [9.062, 9.389, 22.525], [1.353, 9.575, 20.184], [5.08, 1.118, 15.896], [10.179, 7.641, 22.817], [10.175, 4.141, 22.812], [1.091, 9.385, 22.334], [7.59, 5.89, 23.914], [10.558, 9.573, 18.56], [6.263, 9.272, 20.162], [3.492, 7.648, 24.344], [9.083, 0.632, 18.846], [7.127, 4.613, 19.078], [5.985, 9.876, 18.316], [0.774, 0.46, 15.692], [6.338, 9.388, 22.33], [6.298, 7.642, 24.288], [1.144, 2.363, 20.25], [10.192, 4.019, 20.679], [6.294, 4.144, 24.286], [2.34, 5.896, 23.917], [1.448, 8.223, 16.499], [1.087, 2.39, 22.33], [5.086, 4.177, 20.704], [8.984, 3.899, 18.873], [6.338, 5.891, 22.329], [1.946, 3.375, 17.101], [1.088, 5.89, 22.332], [9.791, 5.826, 19.012], [8.644, 0.203, 16.958], [3.486, 0.647, 24.336], [9.06, 2.389, 22.522], [4.328, 8.813, 16.441], [1.048, 7.641, 24.293], [1.044, 0.646, 24.287], [2.728, 8.801, 19.022], [5.89, 5.97, 20.05], [5.046, 7.721, 20.728], [10.176, 0.64, 22.812], [9.286, 2.064, 14.839], [7.091, 5.938, 16.684], [6.817, 2.576, 14.602], [6.323, 1.739, 12.118], [7.767, 2.115, 19.33], [3.708, 4.297, 17.897], [0.848, 4.898, 16.223], [10.345, 2.269, 18.673], [2.573, 8.692, 11.576], [6.547, 6.176, 12.497], [2.791, 0.658, 17.288], [2.305, 0.828, 19.88], [2.049, 6.164, 18.624], [3.86, 5.425, 13.746], [9.235, 4.128, 16.911], [4.281, 2.833, 13.954], [2.116, 1.49, 13.201], [9.461, 9.04, 14.501]]}, "run_times": ["melt and quench of 2 cells with the learned potential PET-MAD, 64 runs (162 atoms): 1,970 to 12,846 s each on 4 vCPUs (AMD EPYC, Intel Xeon).", "r²SCAN relaxation, 128 runs (162 atoms): 371 to 2,532 s each on 16 vCPUs (AMD EPYC, Intel Xeon).", "HSE06 single point, 4 runs (162 atoms): 584 to 1,464 s each on 16 vCPUs (AMD EPYC, Intel Xeon)."]}